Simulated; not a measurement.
{"formula": "Li3LaAs2", "space_group": "P-3m1", "property": "effective masses", "method": {"name": "r²SCAN without spin–orbit coupling or phonons, as the bare bands' conductivity masses, averaged over each edge's carriers at 300 K", "program": "The DFT code and BoltzTraP2 26.3.1", "known_error": "In our tests against HSE06 with spin–orbit coupling, r²SCAN's mean masses were 8% off for the electrons of 12 semiconductors and 13% off for the holes of nine, which were mostly too light."}, "notes": ["A carrier's mass is the harmonic mean over directions.", "The distance to the next band is the least at one k-point, among the states within 0.1 eV of the edge."], "values": {"electron_mass_mₑ": 0.38, "electron_masses_by_direction_mₑ": {"in the ab plane": 0.34, "along c": 0.49}, "electron_density_of_states_mass_mₑ": 0.99, "effective_density_of_conduction_states_at_300_K_per_cm3": 2.5e+19, "conduction_bottom_at": "L", "distance_to_the_next_conduction_band_eV": 1.42, "hole_mass_mₑ": 0.53, "hole_masses_by_direction_mₑ": {"in the ab plane": 1.2, "along c": 0.25}, "hole_density_of_states_mass_mₑ": 1.7, "effective_density_of_valence_states_at_300_K_per_cm3": 5.6e+19, "valence_top_at": "Γ", "distance_to_the_next_valence_band_eV": 0.0}, "structure": {"cell": {"a": 4.348, "c": 7.061}, "sites": [["Li", "1a", 0, 0, 0], ["Li", "2d", "1/3", "2/3", 0.1385], ["La", "1b", 0, 0, 0.5], ["As", "2d", "1/3", "2/3", 0.7608]], "relaxed_in": "r²SCAN", "starting_structure": "a calculated one from the Materials Project"}, "ground_state": {"method": "r²SCAN", "program": "dft", "energy_above_hull_meV_per_atom": 0, "magnetic_order": "none"}, "notes_on_the_results": {"notes": ["The remaining notes are on the crystal's structure and ground state.", "At its size, the gap in r²SCAN is typically 20 to 40% too narrow, by our tests, and can be under half the real one."]}, "run_times": {"this_property": ["r²SCAN single point with band energies, 4 runs (6 atoms, 240 k-points): from 5 s (bands at 54 k-points) to 12 s (bands at 260 k-points) on 4 vCPUs (AMD EPYC), summing to 38 s.", "r²SCAN single point with band energies, 2 runs (6 atoms, 240 k-points, bands at 320 k-points): 6 to 7 s each on 16 vCPUs (AMD EPYC).", "BoltzTraP2, band interpolation and Boltzmann transport (6 atoms, 4 bands, 793 irreducible k-points): 49 s on 4 vCPUs (Intel Xeon).", "Together these used 9.3 vCPU-minutes."]}}